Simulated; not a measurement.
{"subject": "Segregation of C as an interstitial to the coincidence interface of Al3Sc(111) with Ru(0001)", "series": ["Guests as interstitials at the coincidence interface of Al3Sc(111) with Ru(0001), in which the guest changes", "C as an interstitial at the interfaces of Al3Sc (L12), in which the other material or the faces that meet changes"], "method": "Plane-wave PAW r²SCAN, at a cutoff of 450 eV, with no spin–orbit coupling, zero-point energy or entropy. The periodic cell has 124 sites and one guest for every 0.87 nm² of the interface, 10.0 Å from its images. Its size is fixed, and its second interface, whose atoms are held, is 14.1 Å away across the Al3Sc. The learned potential PET-MAD proposed forms at the interface from 66 starts. r²SCAN relaxed 6 of those forms, mostly the likeliest to be lowest. The perfect crystal, in a cell of 108 sites, was searched likewise. Throughout, the perfect crystal included, the guest is an added atom. It may prefer another sort of site, which isn't compared here. A guest beside a vacancy wasn't tried, and a large one may lie lower there. Nor was it tried on the sites of the Ru or inside that, where it may lie lower. Relaxations ran to 0.015 eV/Å, looser than the program's default, on 4 k-points with a Gaussian smearing of 0.25 eV. Each energy is a single point on 27 k-points, at a smearing of 0.15 eV, with a search for lower electronic states, extrapolated to no smearing. In those the program solves a few k-points and interpolates to the rest, which isn't its default, and the search's trials take a coarser mesh. The other cells' meshes are about as dense. The other methods are such single points on r²SCAN's lowest structures, scaled to their own volume of Al3Sc: PBEsol (390 eV, lengths × 0.9961) and RPBE (390 eV, lengths × 1.0128). Neighbours are an element's atoms up to 1.25 times as far as its nearest. A Bader charge is left out where the program warned that the basins are ill-defined. A segregation energy is a form's energy less that of the guest's lowest form in the perfect crystal, so a negative one means that the interface binds it. Whether the guest would dissolve or precipitate isn't tested.", "known_errors": "In our tests on 6 cases at interfaces, twice the area moved the lowest segregation energy by 0.04 eV on average (8% of the mean size, and at most 0.11 eV), and the change in the work of separation by 0.07 eV on average (8% of the mean size, and at most 0.18 eV). Harder searches on other potentials found a form over 0.05 eV lower, in the bulk or at the interface, in none of 20 random cases, and on the faces in 4 of 20. None of those tests had a compound wire or SiO2. An added guest in a conducting compound has many forms. ", "lab_check": "Too few measurements could be compared to pass or fail our segregation energies at interfaces. Against the only one, a loosely measured enthalpy at Al's interface with Al₂O₃, r²SCAN bound the guest too weakly, by 57% of the measured size.", "clean_interface": {"method": "r²SCAN", "surface_cells_of_wire_and_partner": [3, 13], "angle_between_their_shortest_lattice_vectors_deg": 16.1, "wire_strain_percent": 0, "partner_principal_strains_percent": [2.7, 2.7], "wire_thickness_A": 14.1, "partner_thickness_A": 8.5, "wire_atoms_in_a_full_layer": 12, "wire_atoms_added_at_the_interface": 0, "wires_outer_layers": [{"atoms": 12, "spacing_from_the_partners_first_layer_A": 2.17}], "pairs_across_the_interface": {"Al-Ru": {"shortest_A": 2.42, "within_3.2_A": {"pairs_per_nm2": 31.1, "mean_A": 2.71}}, "Sc-Ru": {"shortest_A": 2.45, "within_3.79_A": {"pairs_per_nm2": 15.0, "mean_A": 3.11}}}, "work_of_separation_J_m2": 3.97, "work_of_parting_one_layer_within_the_wire_J_m2": 2.54, "found_by": "learned potentials' searches over translations and the number of the wire's formula units, with the lowest forms relaxed in r²SCAN. The orientation and termination were chosen, and the interface was kept sharp."}, "doubts": ["Some of these results are doubtful; see the notes after them."], "in_the_perfect_crystal": [{"form": "interstitial", "r²SCAN": {"nearest_site_of_the_clean_cell_A": 2.04, "guest_to_neighbours_A": {"Al": [2.03, 2.03, 2.03, 2.03], "Sc": [2.17, 2.17]}, "guest_Voronoi_volume_A3": 8.9, "largest_move_of_the_host_A": 0.13, "guest_Bader_charge_e": -3.26}}], "at_the_interface": [{"form": "interstitial, 2.3 Å from the plane", "such_places_per_nm2": 3.46, "r²SCAN": {"nearest_site_of_the_clean_cell_A": 1.89, "guest_to_neighbours_A": {"Al": [2.0, 2.02, 2.02, 2.05], "Sc": [2.19, 2.22]}, "guest_Voronoi_volume_A3": 9.0, "largest_move_of_the_host_A": 0.37, "guest_Bader_charge_e": -3.22, "segregation_energy_eV": -0.53}}, {"form": "interstitial, on the plane", "such_places_per_nm2": 3.46, "r²SCAN": {"nearest_site_of_the_clean_cell_A": 1.77, "guest_to_neighbours_A": {"Ru": [1.99, 2.0, 2.04], "Al": [2.05, 2.12], "Sc": [2.25]}, "guest_Voronoi_volume_A3": 9.4, "largest_move_of_the_host_A": 0.53, "guest_Bader_charge_e": -1.7, "segregation_energy_eV": -0.51}}, {"form": "interstitial, on the plane", "such_places_per_nm2": 3.46, "r²SCAN": {"nearest_site_of_the_clean_cell_A": 1.87, "guest_to_neighbours_A": {"Ru": [1.96, 1.99, 2.03], "Al": [2.01, 2.3], "Sc": [2.19]}, "guest_Voronoi_volume_A3": 9.0, "largest_move_of_the_host_A": 0.17, "guest_Bader_charge_e": -1.58, "segregation_energy_eV": -0.37}}, {"form": "interstitial, 2.4 Å from the plane", "such_places_per_nm2": 3.46, "r²SCAN": {"nearest_site_of_the_clean_cell_A": 1.98, "guest_to_neighbours_A": {"Al": [2.01, 2.02, 2.04, 2.07], "Sc": [2.17, 2.17]}, "guest_Voronoi_volume_A3": 9.1, "largest_move_of_the_host_A": 0.19, "guest_Bader_charge_e": -3.21, "segregation_energy_eV": -0.33}}, {"form": "interstitial, 2.4 Å from the plane", "such_places_per_nm2": 3.46, "r²SCAN": {"nearest_site_of_the_clean_cell_A": 1.99, "guest_to_neighbours_A": {"Al": [2.0, 2.02, 2.07, 2.07], "Sc": [2.14, 2.15]}, "guest_Voronoi_volume_A3": 9.0, "largest_move_of_the_host_A": 0.17, "guest_Bader_charge_e": -3.13, "segregation_energy_eV": -0.29}}, {"form": "interstitial, on the plane", "such_places_per_nm2": 3.46, "r²SCAN": {"nearest_site_of_the_clean_cell_A": 1.85, "guest_to_neighbours_A": {"Ru": [1.96, 2.0, 2.11], "Al": [1.98, 2.16], "Sc": [2.18]}, "guest_Voronoi_volume_A3": 9.0, "largest_move_of_the_host_A": 0.15, "segregation_energy_eV": 0.07}}], "lowest_form": {"segregation_energy_eV": {"r²SCAN": -0.53}, "agreement": "In r²SCAN the interface binds the guest."}, "cohesion": {"method": "The cell is parted between its two materials by 13 Å of vacuum, with a dipole correction, and relaxed. The change in the work of separation is the guest's energy on the faces less that in its lowest form at the interface (Rice and Wang's measure), so a positive one strengthens it and a negative one embrittles it. This is ideal brittle parting, with no plasticity, and it matters only as far as the guest gathers there. r²SCAN relaxed 4 of the potential's forms on the faces. The two materials stay joined at the cell's second interface.", "lab_check": "This sort missed its lab check, of the sign of a guest's effect on adhesion. With the guest in the lowest form that counted on either face, r²SCAN (in some cases r²SCAN+rVV10) had the right sign in 12 of 13 cases where it lowers a measured adhesion, and in 6 of 11 where it raises one (3 of 11 before we found values on oxides' faces unsound, and stopped counting them). With the guest kept on the wire's face those were 9 of 13 and 9 of 11. Most of the measurements are loose, and a bare face can be far more reactive than a real one.", "doubts": ["Some of these results are doubtful; see the notes after them."], "with_the_guest_on_the_face_of_the_wire": {"form": "added, 1.2 Å beneath the outermost plane of the face of Al3Sc", "r²SCAN": {"guest_to_neighbours_A": {"Al": [2.05, 2.05, 2.06, 2.06], "Sc": [2.13, 2.21]}, "guest_Voronoi_volume_A3": 9.2, "largest_move_of_the_host_A": 0.17, "guest_Bader_charge_e": -3.22, "change_in_work_function_eV": -0.08, "segregation_energy_eV": -0.67}, "change_in_work_of_separation_eV_per_guest": {"r²SCAN": -0.14}, "at_this_coverage": {"r²SCAN": {"J_m2": -0.03, "percent_of_the_clean_work": -0.7}}, "agreement": "In r²SCAN it lowers the work of this parting, which isn't the easiest."}, "with_the_guest_on_the_face_of_the_other_material": {"form": "added, 0.9 Å beyond the outermost plane of the face of Ru", "r²SCAN": {"guest_to_neighbours_A": {"Ru": [1.91, 1.91, 1.92]}, "largest_move_of_the_host_A": 0.13, "guest_Bader_charge_e": -0.69, "change_in_work_function_eV": 0.17, "segregation_energy_eV": -1.25}, "change_in_work_of_separation_eV_per_guest": {"r²SCAN": -0.72}, "at_this_coverage": {"r²SCAN": {"J_m2": -0.13, "percent_of_the_clean_work": -3.3}}, "agreement": "In r²SCAN it lowers the work of separation of the interface."}, "notes_on_the_results": {"doubts": ["The clean Al3Sc parts more easily within itself, so this isn't where the joint would break, and its own atoms may also gain by staying on the other face."]}}, "structure": {"about": "The lowest form at the interface, relaxed in r²SCAN, in Å, from the guest outwards. The interface is normal to z.", "cell": [[8.669, 5.005, 0.0], [-8.669, 5.005, 0.0], [0.0, 0.0, 22.54]], "atoms": "C 0.00 0.00 0.00; Al -1.38 0.82 -1.20; Al 1.47 -0.54 1.27; Al 0.12 -1.65 -1.16; Al -0.16 1.63 1.24; Sc -1.53 -1.01 1.19; Sc 1.61 0.89 -1.24; Al -2.82 -1.72 -1.22; Al 0.07 3.35 -1.20; Al 0.31 -3.35 1.28; Al 0.13 0.03 -3.60; Al 3.00 -1.66 -1.19; Al 2.98 1.67 1.33; Al -3.08 1.55 1.34; Ru 0.82 1.20 3.44; Ru -1.21 -0.69 3.59; Ru 1.37 -1.63 3.41; Ru -1.80 1.98 3.37; Al -1.39 3.99 1.31; Sc -4.24 0.81 -1.17; Al -2.77 3.31 -1.15; Sc 1.49 4.08 1.11; Al -2.76 0.00 -3.55; Sc -1.30 -4.16 -1.16; Al -1.33 -2.46 -3.54; Sc -1.32 2.52 -3.54; Sc 1.57 -2.46 -3.52; Sc 4.37 -0.84 1.13; Al 2.95 -3.29 1.29; Al 1.57 2.54 -3.58; Al -4.36 -1.04 1.30; Al 3.03 0.02 -3.58; Al 4.49 0.84 -1.18; Ru 3.38 0.37 3.42; Ru -0.69 -3.38 3.48; Ru -3.85 0.07 3.44; Ru 0.08 3.92 3.42; Ru -3.31 -2.56 3.42; Ru 2.78 3.16 3.40; Ru -0.79 0.86 5.55; Ru 1.85 -0.02 5.50; Ru 4.12 -2.31 3.39; Ru -0.14 -1.91 5.56; Al -5.66 -1.66 -1.19; Al -4.20 2.51 -3.55; Sc -4.22 -2.49 -3.55; Sc -1.31 -0.79 -5.93; Al 0.15 1.71 -5.91; Al 1.59 -0.79 -5.92; Ru 1.19 2.75 5.50; Ru -2.83 -1.11 5.55; Al 6.09 1.38 1.36; Ru 2.56 -2.68 5.50; Al -5.64 0.03 -3.56; Ru -3.44 1.60 5.51; Ru -1.50 3.53 5.51; Al -2.75 1.71 -5.91; Al 0.13 -3.29 -5.90; Al 3.03 1.71 -5.92; Al 5.91 0.03 -3.55; Ru 6.04 -0.31 3.42; Ru 3.82 1.93 5.51; Ru 4.51 -0.74 5.52; Ru 0.49 -4.57 5.50; Al -7.10 0.86 -1.16; Al -4.20 -0.78 -5.90; Al -2.75 -3.30 -5.91; Al -1.31 4.22 -5.91; Sc 4.48 -0.80 -5.93; Ru -6.66 0.78 3.40; Ru 0.74 1.18 7.58; Ru -1.26 -0.73 7.58; Ru -5.47 -0.34 5.49; Ru 1.45 -1.55 7.59; Ru -1.92 2.01 7.59; Ru 3.39 0.39 7.59; Al -5.64 1.71 -5.91; Ru -0.62 -3.43 7.59; Al -1.29 0.88 -8.28; Al 0.13 -1.60 -8.27; Sc 1.61 0.88 -8.28; Ru 0.06 3.92 7.55; Ru -3.92 0.04 7.58; Ru 6.46 1.20 5.52; Ru 2.72 3.10 7.54; Ru -3.33 -2.68 7.59; Al -2.72 -1.59 -8.27; Ru 4.10 -2.28 7.59; Al 0.18 3.39 -8.26; Al 3.05 -1.60 -8.30; Al -8.56 0.05 -3.54; Sc -7.09 -0.78 -5.91; Sc -4.17 0.92 -8.28; Sc -1.32 -4.11 -8.28; Al -2.74 3.40 -8.30; Al 4.49 0.89 -8.30; Ru 6.05 -0.33 7.60; Ru -0.86 0.80 9.66; Ru 1.79 -0.02 9.66; Ru -0.14 -1.87 9.66; Ru -6.57 0.79 7.55; Ru 1.06 2.72 9.60; Al -5.63 -1.58 -8.26; Ru -2.81 -1.16 9.66; Ru -3.43 1.54 9.66; Ru 2.62 -2.79 9.70; Ru -1.45 3.65 9.70; Ru 3.68 1.91 9.70; Ru 0.56 -4.50 9.60; Ru 4.51 -0.74 9.73; Al 0.25 0.06 -10.78; Al -7.09 0.88 -8.26; Sc -1.21 2.48 -10.58; Sc 1.49 -2.41 -10.58; Ru -5.44 -0.46 9.60; Al 1.78 2.60 -10.63; Al -2.73 0.17 -10.78; Al -1.34 -2.47 -10.78; Al 3.14 0.16 -10.77; Sc -4.09 -2.31 -10.58; Ru 6.49 1.25 9.66; Al 0.09 4.95 -10.63; Al 4.41 -2.38 -10.77; Al -5.69 0.23 -10.63; Al 5.97 -0.02 -10.77"}, "notes_on_the_results": {"doubts": ["In PBEsol and RPBE, at the interface, there's no value. Another form or spin state lies over 0.05 eV below r²SCAN's lowest there, in those methods."]}, "run_times": ["relaxations with the learned potential PET-MAD, which propose the guest's sites, 3 runs (108 to 124 atoms): 140 to 440 s each on 16 vCPUs (AMD EPYC).", "r²SCAN relaxation, 17 runs (108 to 125 atoms): 72 to 522 s each on 8 vCPUs (AMD EPYC, Intel Xeon).", "r²SCAN single point, with a search for lower electronic states, in the DFT code, 2 runs (108 to 109 atoms): 218 to 221 s each on 8 vCPUs (AMD EPYC).", "PBEsol stresses of the perfect crystal, for its lattice, in the DFT code (4 atoms): 5 s on 16 vCPUs (AMD EPYC).", "PBEsol single point, with a search for lower electronic states, in the DFT code, 2 runs (108 to 109 atoms): 131 to 154 s each on 8 vCPUs (AMD EPYC, Intel Xeon).", "RPBE stresses of the perfect crystal, for its lattice, in the DFT code (4 atoms): 5 s on 16 vCPUs (AMD EPYC).", "RPBE single point, with a search for lower electronic states, in the DFT code, 2 runs (108 to 109 atoms): 138 to 146 s each on 8 vCPUs (AMD EPYC).", "r²SCAN single point, with a search for lower electronic states, in the DFT code, 7 runs (124 to 125 atoms): 398 to 646 s each on 16 vCPUs (AMD EPYC, Intel Xeon).", "PBEsol single point, with a search for lower electronic states, in the DFT code, 5 runs (124 to 125 atoms): 15 to 35 s each on one H200.", "RPBE single point, with a search for lower electronic states, in the DFT code, 5 runs (124 to 125 atoms): 17 to 23 s each on one H200.", "r²SCAN single point, with a search for lower electronic states, in the DFT code, 3 runs (124 to 125 atoms): 44 to 47 s each on one H200."]}